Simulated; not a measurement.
{"formula": "Ba3SrPd8", "space_group": "R3m", "property": "plasma frequency and Fermi velocity", "method": {"name": "r²SCAN", "program": "The DFT code and BoltzTraP2 26.3.1", "known_error": "In our tests on 28 metals, its plasma frequencies missed the measured ones by 13% in the median and were mostly too high, most of all in the magnets Fe and FeSn, at 1.7 and 2.6 times the measured."}, "notes": ["BoltzTraP2 interpolated the bands from 213 irreducible k-points. The sums over the Fermi surface are at 300 K, without spin–orbit coupling. The plasma frequency is Drude's, unscreened. All electrons are taken to have one mean free path λ, which isn't calculated. Correlations that make electrons heavier are left out."], "values": {"plasma_frequency_eV": 2.19, "rms_fermi_velocity_1e5_m_per_s": 3.48, "resistivity_times_mean_free_path_1e-16_ohm_m2": 44.9, "lowest_plasma_frequency_eV": 2.15, "highest_plasma_frequency_eV": 2.27, "resistivity_times_mean_free_path_along_best_axis_1e-16_ohm_m2": 39.8, "resistivity_times_mean_free_path_along_worst_axis_1e-16_ohm_m2": 48.0}, "structure": {"cell": {"a": 5.639, "c": 27.646}, "sites": [["Ba", "3a", 0, 0, 0], ["Ba", "3a", 0, 0, 0.125], ["Ba", "3a", 0, 0, 0.5004], ["Sr", "3a", 0, 0, 0.6254], ["Pd", "3a", 0, 0, 0.3124], ["Pd", "3a", 0, 0, 0.8128], ["Pd", "9b", 0.1665, 0.8335, 0.8971], ["Pd", "9b", 0.1673, 0.8327, 0.395]], "relaxed_in": "r²SCAN", "starting_structure": "a calculated one from the Alexandria database"}, "ground_state": {"method": "r²SCAN", "program": "dft", "energy_above_hull_meV_per_atom": 7, "magnetic_order": "none"}, "notes_on_the_results": {"notes": ["The plasma frequency is 2.15 eV in the ab plane and 2.27 along c, with a root mean square of 2.19. On their own k-mesh, these sums have 0.32 states per eV and atom at the Fermi level.", "The resistivity times λ is 48.0 × 10⁻¹⁶ Ω m² in the ab plane and 39.8 along c, with a harmonic mean of 44.9."]}, "run_times": {"this_property": ["r²SCAN single point with band energies (12 atoms, 196 k-points, bands at 35 k-points): 25 s on 4 vCPUs (AMD EPYC).", "r²SCAN single point with band energies, 4 runs (12 atoms, 196 k-points): from 18 s (bands at 98 k-points) to 52 s (bands at 320 k-points) on 16 vCPUs (AMD EPYC), summing to 2.4 min.", "BoltzTraP2, band interpolation and Boltzmann transport, 3 runs (12 atoms, 7 bands): from 3 s (35 irreducible k-points) to 4 s (213 irreducible k-points) on 4 vCPUs (Intel Xeon), summing to 11 s.", "Together these used 41 vCPU-minutes."]}}